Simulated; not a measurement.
{"property": "binding energies and charge levels of a defect pair", "host": "zinc-blende GaAs", "formula": "GaAs", "space_group": "F-43m", "defect": "C on a site of As next to Si on a site of As", "symbol": "C_As–Si_As", "method": "The defects' values and the gaps are calculated by DFT, and not measured. The main ones are the hybrid HSE06's, with r²SCAN's beside them where those were obtained. The program is the DFT code, a plane-wave PAW code, at 420 eV, with one mean-value k-point in each supercell. In every functional the cell is held at r²SCAN's lattice, and the host's sites and the distances between them are r²SCAN's. At each charge r²SCAN relaxed many starts in the small cell (sites, bonds made or broken, spins and random moves), and the best of those in the main cell. HSE06 then relaxed the best few at the charges that might be stable, with further starts where a carrier might settle on one atom. In the main cell the lowest states' energies add r²SCAN's change from that k-point to a 2×2×2 mesh. Charged cells have Kumagai and Oba's correction (Phys. Rev. B 89, 195205), by our own code, with the static permittivity. Band edges are the perfect crystal's in the same functional, a hybrid's from a coarse mesh plus r²SCAN's change to a fine one, and they aren't shifted to the measured gap. As a check of the size, r²SCAN's lowest structures were relaxed again in the large cell. There is no spin–orbit coupling, dispersion term or vibrational energy. Each run's spin is collinear and fixed. Open shells with no net spin were tried only on dangling bonds in a covalent crystal, or where some moments had turned over by themselves. Holes on separate anions were mostly tried only with parallel spins, so their net spin is undecided.", "known_error": "Against 60 measured levels of pairs, most of them in Si and none a deep one in an oxide, this method's HSE06 missed by 0.09 eV on average and by at most 0.42, so close levels or spins may be in the wrong order, and 14 of the 60 came out metastable or at or beyond a band's edge. Against 18 measured binding energies HSE06 missed by 0.21 eV on average and by at most 0.74, nearly always binding too strongly. Other functionals' values weren't checked against measurements. Levels in wide-gap oxides and nitrides are probably less sure, since they move with the share of exact exchange. The large cell moved about 95% of r²SCAN's levels and bindings by 0.09 eV or less, though it tends to move a layered host's further. Searching 61 defects again, with three times the random moves, found a lower state in HSE06 for 5 of them, by 0.2 to 0.5 eV, and at 7 of 183 stable charges.", "definitions": "The two parts are nearest neighbours of their kinds of site, and an interstitial lies beside its partner or on an atom beside it. A binding energy is the separate parts' energy less the pair's, so it's positive where they attract. At a fixed charge the parts share it in the cheapest way that their counted states allow, which may leave a hole (h⁺) or an electron (e⁻) to the crystal. At a given Fermi level each has its own stable charge, and electrons come and go at that level. A neutral defect is the lowest of its neutral state and its charged ones with their carriers given to the crystal, at the band's edge or self-trapped. Each charge has the lowest sites, shape and spin that were found for it, so a level may join states on unlike sites. Levels are thermodynamic. Stable charges, structures and unlabelled values are HSE06's. A level at or just beyond an edge is of a localised state, and may lie inside the real gap, above all where HSE06's is too narrow. Another functional's values are for the same charges, from its own valence band, and may lie outside its own gap. They're left out where no such state was obtained in it, or its lowest isn't counted. A state isn't counted if a carrier has over 30% of its weight spread on the far half of the atoms, so shallow, hydrogen-like levels are missing, and such a donor or acceptor shows as charged across the gap. Nor is one in which the host breaks down at an extreme charge, by joining its anions with more holes than the parts bring or by further atoms leaving their sites, though most that have a milder charge's shape do count, as do most pairs with v_O at +2. Such states weren't searched in full. A state's energy is its cell's less the perfect cell's, with its electrons exchanged at the valence band's top and no reservoir for its atoms. Its nearest atoms are in Å from its middle. An atom's moment is the spin in its share of the cell, which can be a neighbour's dangling bond's. A small v is a vacancy.", "notes_with_values_in_HSE06_unless_they_name_another_method": ["Some of these results are doubtful; see the notes after them."], "band_gap_eV": {"HSE06": 1.35, "r2SCAN": 0.96}, "binding_energies": {"at_fixed_charge": [{"reaction": "C_As(-1) + Si_As(-1) → C_As–Si_As(-2)", "binding_eV": {"HSE06": -0.28, "r2SCAN": -0.27, "r2SCAN_in_the_large_cell": -0.27}}], "by_fermi_level_in_HSE06": [{"fermi_level": "the valence band's top", "reaction": "C_As(-1) + Si_As(-1) → C_As–Si_As(-2)", "binding_eV": {"HSE06": -0.28}}, {"fermi_level": "mid-gap", "reaction": "C_As(-1) + Si_As(-1) → C_As–Si_As(-2)", "binding_eV": {"HSE06": -0.28}}, {"fermi_level": "the conduction band's bottom", "reaction": "C_As(-1) + Si_As(-1) → C_As–Si_As(-2)", "binding_eV": {"HSE06": -0.28}}], "between_neutral_defects_in_HSE06": {"binding_eV": {"HSE06": -0.28}, "with_their_carriers_in_the_crystal": ["C_As–Si_As(-2)", "C_As(-1)", "Si_As(-1)"]}, "further_apart_in_r2SCAN": {"charge": -2, "about": "Some pairings beyond nearest neighbours, on the nearest pair's kinds of site, each relaxed once at its spin, with no search. A negative energy means that it's bound more strongly.", "pairings": [{"sites_apart_Å": 5.67, "energy_above_the_nearest_pair_eV": {"r2SCAN": -0.06}}]}}, "stable_charges_in_HSE06": [-2], "charge_transition_levels": [], "parts_alone": {"C_As": {"stable_charges_in_HSE06": [-1], "charge_transition_levels": []}, "Si_As": {"stable_charges_in_HSE06": [-1], "charge_transition_levels": []}}, "states": [{"method": "HSE06, with r²SCAN's change to the finer mesh in its energy", "charge": -2, "stable_for_fermi_levels_eV": [0.0, 1.35], "net_spin_μB": 0, "structure": "One C lies on a 4-fold site of As, with 4 Ga at 2.02 to 2.05 Å. One Si lies on a 4-fold site of As, with 4 Ga at 2.37 to 2.42 Å. Those two atoms are 3.90 Å apart.", "energy_eV": {"HSE06": 8832.662}, "of_which_Kumagai_Oba_correction_eV": 0.465, "nearest_atoms": ["C 1.38 -0.01 -1.38", "Si -1.38 0.01 1.38", "Ga 2.55 1.17 -2.54", "Ga 0.19 -1.20 -2.54", "Ga 2.54 -1.19 -0.19", "Ga 0.16 1.09 -0.15", "Ga -2.80 -1.39 0.10", "Ga -0.09 -1.38 2.81", "Ga -2.77 1.36 2.78"]}], "search": {"charges_tried": [-4, -3, -2, -1, 0, 1, 2], "r2SCAN_relaxations_in_the_small_cell": 235, "r2SCAN_relaxations_in_the_main_cell": 8, "HSE06_relaxations": 3}, "host_crystal": {"lattice": "relaxed in r²SCAN", "primitive_cell_Å": ["2.8335 -2.8335 0.0000", "-2.8335 0.0000 -2.8333", "2.8335 2.8335 0.0000"], "atoms_Å": ["Ga 0.0000 0.0000 0.0000", "As 1.4167 -1.4167 -1.4167"], "static_permittivity_in_r2SCAN_xx_yy_zz": [13.6, 13.6, 13.6], "supercells": {"small": {"atoms": 64, "nearest_image_Å": 11.3}, "main": {"atoms": 216, "nearest_image_Å": 17.0, "matrix": [[3, 6, 3], [3, 0, 3], [3, 0, -3]], "k_point": [0.23, -0.23, -0.25]}, "large": {"atoms": 440, "nearest_image_Å": 23.7}}}, "notes_on_the_results": {"notes_with_values_in_HSE06_unless_they_name_another_method": ["C_As–Si_As(0) has a state whose carrier is too diffuse for this cell (34% of it is on the far half of the atoms), which isn't counted. As the cell gives it, it would be stable by up to 0.34 eV, so a level near that band may be missing.", "C_As–Si_As(-1) has a state whose carrier is too diffuse for this cell (31% of it is on the far half of the atoms), which isn't counted. As the cell gives it, it would be stable by up to 0.24 eV, so a level near that band may be missing."]}, "run_times": ["search of many r²SCAN relaxations, four at a time, in the small cell, 11 runs (64 atoms): 625 to 2,604 s each on 16 vCPUs (AMD EPYC, Intel Xeon).", "r²SCAN relaxation, in the main cell: 72 s on 32 vCPUs (AMD EPYC).", "r²SCAN relaxation, in the main cell, 9 runs: 6 to 11 s each on one H100.", "HSE06 band edges, in the primitive cell (2 atoms): 15 s on 32 vCPUs (AMD EPYC).", "r²SCAN band edges, in the primitive cell, 2 runs (2 atoms): 6 to 25 s each on 32 vCPUs (AMD EPYC).", "HSE06 relaxation, in the main cell, 4 runs: 16 to 43 s each on one H100.", "r²SCAN single point, in the main cell on 2×2×2 k-points: 273 s on 32 vCPUs (AMD EPYC).", "r²SCAN single point, in the main cell on 2×2×2 k-points, 7 runs: 11 to 21 s each on one H100.", "r²SCAN single point, in the main cell, 3 runs: 5 to 8 s each on one H100.", "r²SCAN relaxation, in the large cell, 4 runs: 14 to 35 s each on one H100."]}